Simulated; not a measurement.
{"formula": "ScOCl", "space_group": "Pmmn", "property": "point defect", "of": {"defect": "Se on Cl's site"}, "method": {"name": "HSE06 supercell at one k-point, with the atoms held where r²SCAN+rVV10 left them after a search in PBEsol, and corrected for its size", "program": "VASP 6.6.1, with our DFT code for the band gap and the permittivities, and pydefect 0.10.1 for the correction"}, "notes": ["Charges from +3 to −1 were calculated, in a supercell of 48 atoms whose images lie 10.5 Å apart. There, at one mean-value k-point, away from Γ, VASP relaxed 19 defect structures with PBEsol, and then, with r²SCAN+rVV10, the best at each charge that the defect held. A relaxation stops, often at its first step in the second functional, once it is predicted to gain under 4 meV more in the first or 8 meV in the second, and that gain is counted. One that runs out of steps may have up to 50 meV left. The size correction (after Kumagai and Oba) uses a static permittivity of 4.5 to 12.5 by axis.", "The remaining notes are on the crystal's structure and ground state.", "The gap in r²SCAN+rVV10 is typically 20 to 30% too narrow, by our tests."], "caution": "Some of these results are doubtful; see the notes after them.", "values": {"host_band_gap_eV": 6.0, "stable_charges": [3, 1, 0, -1], "further_charges_may_be_stable": true, "transition_levels": [{"charges": "+3/+1", "above_valence_band_eV": 1.19, "below_conduction_band_eV": 4.81}, {"charges": "+1/0", "above_valence_band_eV": 2.08, "below_conduction_band_eV": 3.91}, {"charges": "0/-1", "above_valence_band_eV": 3.15, "below_conduction_band_eV": 2.85}]}, "structure": {"origin_choice": 2, "cell": {"a": 3.46, "b": 3.941, "c": 8.097}, "sites": [["Sc", "2a", 0.25, 0.25, 0.1162], ["O", "2b", 0.25, 0.75, 0.0384], ["Cl", "2b", 0.25, 0.75, 0.6606]], "relaxed_in": "r²SCAN+rVV10", "starting_structure": "a calculated one from the Materials Cloud three-dimensional crystals database, as copied in the data set Massive Atomic Diversity"}, "ground_state": {"method": "r²SCAN+rVV10", "program": "our DFT code", "energy_above_hull_meV_per_atom": 18, "magnetic_order": "none"}, "notes_on_the_results": {"notes": ["VASP then ran HSE06 on five of the defect's structures and on the perfect cell, with the atoms held. Those are the states that were stable in r²SCAN or might become so, and the hybrid hasn't tested any other charge. The valence-band top is the perfect cell's highest level, moved by r²SCAN's step from its k-point to the true top, and the gap of 6.0 eV is HSE06's by our DFT code.", "As the Fermi level rises through the gap, the defect's charge goes from +3 to +1, then 0, then −1. (+3/+1) lies 1.19 eV above the valence-band top and 4.81 eV below the conduction-band bottom. It takes more than one electron at once (negative U), and there the charge +2 lies 0.27 eV higher. (+1/0) lies 2.08 eV above the valence-band top and 3.91 eV below the conduction-band bottom. (0/−1) lies 3.15 eV above the valence-band top and 2.85 eV below the conduction-band bottom.", "Counting from the valence-band top, the study from r²SCAN+rVV10's energies, in the same gap, has (+3/+1) at 1.15 eV; (+1/0) at 1.86 eV; (0/−1) at 3.00 eV.", "At a charge of −1, it has 2 Sc at 2.51 Å, where Cl had 2 Sc at 2.50 Å. At a charge of 0, with one unpaired electron and 89% of the atoms' spin on one Se, it has 2 Sc at 2.70 Å, where Cl had 2 Sc at 2.50 Å, and lies 0.3 Å off the site. At a charge of +1, it has 1 Cl at 2.26 Å, where Cl had 2 Sc at 2.50 Å (of which 2 Sc are now 2.79 Å away), and lies 0.7 Å off the site, and one Cl atom has moved 1.1 Å towards the defect's site. At a charge of +3, it has 4 Cl at 2.49 Å, where Cl had 2 Sc at 2.50 Å (of which 2 Sc are now 4.40 Å away), and lies 2.1 Å off the site.", "No charge more positive than +3 was calculated, though it may reach one, so a level may be missing. At a charge of +3 it has moved so far that it is really an interstitial beside a vacancy. Only the nearest neighbours are listed, so longer bonds may be left out.", "In r²SCAN another spin lay about as low at a charge of +1. The hybrid wasn't run with that spin, so such a charge may be more stable than it seems here.", "HSE06 often makes so wide a gap too narrow, by a few tenths of an eV or, in the widest, by over 2 eV, so levels may lie further from one edge or both than is given, and one just inside the true gap may be missed.", "The remaining notes are on the crystal's structure and ground state.", "The crystal lies 18 meV per atom above another structure of this formula, one built by analogy with a form of YOCl, in space group R-3m."], "on_the_method": {"known_error": "Only two deep acceptors' levels were checked, which were 0.06 and 0.13 eV deeper than measured."}}, "run_times": {"this_property": ["Our DFT code, r²SCAN single point, 2 runs (6 atoms): 5 s (80 k-points) and 8 s (336 k-points) on 4 vCPUs (AMD EPYC).", "Our DFT code, r²SCAN single point with band energies, 2 runs (6 atoms, 80 k-points): 5 s (bands at 4 k-points) and 9 s (bands at 127 k-points) on 4 vCPUs (AMD EPYC).", "Our DFT code, HSE06 single point with band energies (6 atoms, 64 k-points, bands at 3 k-points): 24 s on 16 vCPUs (Intel Xeon).", "Our DFT code, r²SCAN single point with band energies (6 atoms, 216 k-points, bands at 4 k-points): 6 s on 4 vCPUs (Intel Xeon).", "Our DFT code, r²SCAN DFPT Γ-point phonons, permittivity and Born charges with their ground state (6 atoms, 80 k-points, further k-points of its own for the field's response): 29 s on 4 vCPUs (Intel Xeon).", "pydefect, finite-size charge corrections, 25 runs: 2 to 3 s each on 4 vCPUs, summing to 53 s.", "Its runs, timed or not, include those on the perfect crystal, and the semilocal search for the defect's structures."]}}